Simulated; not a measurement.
{"formula": "Ti2TaNb8", "space_group": "C2/m", "property": "electric field gradients and quadrupole couplings", "method": {"name": "r²SCAN", "program": "dft", "known_error": "In our tests on 74 crystals, 83 quadrupole couplings of various elements lay typically 10% from the measured ones, and within 25% four times in five, though small ones can be far off."}, "notes": ["The gradients are for atoms at rest. Vzz is the tensor's principal value of largest size. A coupling is the size of eQVzz/h, for the isotope's tabulated quadrupole moment Q (Stone, IAEA, INDC(NDS)-0833, 2021). A site's number counts its element's sites in the structure's order.", "Spin–orbit coupling is left out, which can move the gradients at and beside Ta. In our tests it moved some heavy elements' by next to nothing, and Bi's in Bi₂Se₃ by over half."], "caution": "Some of these results are doubtful; see the notes after them.", "values": {"sites": {"Ti": {"Vzz_1e21_V_per_m2": 0.43, "asymmetry": 0.32, "isotope": "49Ti", "quadrupole_coupling_size_MHz": 2.56, "highest_NQR_line_MHz": 0.542}, "Ta": {"Vzz_1e21_V_per_m2": 2.31, "asymmetry": 0.52, "isotope": "181Ta", "quadrupole_coupling_size_MHz": 177, "highest_NQR_line_MHz": 36.9}, "Nb1": {"Vzz_1e21_V_per_m2": 1.88, "asymmetry": 0.3, "Vzz_axis": "along its bonds to Nb and Ta", "isotope": "93Nb", "quadrupole_coupling_size_MHz": 14.6, "highest_NQR_line_MHz": 2.41}, "Nb2": {"Vzz_1e21_V_per_m2": 5.9, "asymmetry": 0.09, "Vzz_axis": "along its bonds to Nb and Ti", "isotope": "93Nb", "quadrupole_coupling_size_MHz": 45.7, "highest_NQR_line_MHz": 7.61}, "Nb3": {"Vzz_1e21_V_per_m2": 1.68, "asymmetry": 0.11, "Vzz_axis": "at 24° to its shortest bond (to Nb)", "isotope": "93Nb", "quadrupole_coupling_size_MHz": 13.0, "highest_NQR_line_MHz": 2.17}, "Nb4": {"Vzz_1e21_V_per_m2": 3.09, "asymmetry": 0.63, "Vzz_axis": "towards a neighbouring Nb", "isotope": "93Nb", "quadrupole_coupling_size_MHz": 23.9, "highest_NQR_line_MHz": 3.86}}}, "structure": {"cell": {"a": 13.585, "b": 4.735, "c": 7.066, "beta": 120.25}, "sites": [["Ti", "4i", 0.2691, 0, 0.3517], ["Ta", "2a", 0, 0, 0], ["Nb", "4i", 0.0944, 0, 0.463], ["Nb", "4i", 0.1802, 0, 0.8981], ["Nb", "4i", 0.3663, 0, 0.8238], ["Nb", "4i", 0.4603, 0, 0.2802]], "relaxed_in": "r²SCAN", "starting_structure": "a calculated one from the Alexandria database"}, "ground_state": {"method": "r²SCAN", "program": "dft", "energy_above_hull_meV_per_atom": 29, "magnetic_order": "none"}, "notes_on_the_results": {"notes": ["At Nb1, a coarser mesh of k-points changes the gradient by 7%.", "At Nb3, a coarser mesh of k-points changes the gradient by 9%.", "By Löwdin's projections, Nb1's d orbitals hold 4.43 electrons, and dxy + dx²−y² − (dxz + dyz)/2 − dz² is −0.08, with z along the axis of Vzz; Nb2's d orbitals hold 4.44 electrons, and dxy + dx²−y² − (dxz + dyz)/2 − dz² is −0.12, with z along the axis of Vzz; Nb4's d orbitals hold 4.41 electrons, and dxy + dx²−y² − (dxz + dyz)/2 − dz² is −0.07, with z along the axis of Vzz. These counts move charge from anions to cations, so they compare only between sites with like neighbours, and to about 0.03 electron. A positive imbalance makes Vzz more positive, but uneven p orbitals, which aren't counted, often outweigh it.", "At Ti and Ta, a coarser mesh of k-points may change the gradient by up to a quarter, or by 0.04 × 10²¹ V/m² where it is small."]}, "run_times": {"this_property": ["r²SCAN single point with electric field gradients, 2 runs (11 atoms): 16 s (525 k-points) and 24 s (960 k-points) on 16 vCPUs (AMD EPYC).", "r²SCAN single point (11 atoms, 525 k-points): 20 s on 16 vCPUs (AMD EPYC).", "Together these used 16 vCPU-minutes."]}}